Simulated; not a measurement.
{"formula": "Rb2CoBr4", "space_group": "Pnma", "property": "magnetic ground state among collinear orders", "method": {"name": "r²SCAN+U+rVV10 (U = 2.3 eV on Co)", "program": "dft", "known_error": "On oxides and halides with a U in our tests, it told rightly whether a magnet has a net moment or is an antiferromagnet in 158 of 184, missed measured ordered moments by 0.3 μB on average, and gave an order to 10 of 11 that really have none. Its competing phases and elements may have used one too. Put on one zero, their energies agreed within 0.13 meV per atom in nine of ten, but about one magnetic run in fifty ended in another state."}, "notes": ["The moments are spins alone, and a site's is that within a sphere whose radius is about 0.4 of its atom's shortest bond.", "A label such as Br1 counts that element's sites, in the structure's order.", "In our tests on five chlorides and bromides, the gap in r²SCAN with a U was up to 1.5 eV too narrow."], "caution": "Some of these results are doubtful; see the notes after them.", "values": {"magnetic_order": "antiferromagnetic", "kind_of_order_is_decided_in_this_method": true, "net_moment_μB_per_formula_unit": 0.0, "site_moments_μB": {"Co": [2.58, -2.58], "Br1": [0.04, -0.04], "Br2": [0.04, -0.04], "Br3": [0.04, -0.04]}, "list_of_orders": [{"order": "the ground state's order (spins opposed in half of the Co–Co pairs at 6.08 Å and none at 6.68 Å)", "energy_meV_per_magnetic_atom": -1.8}, {"order": "spins opposed in half of the Co–Co pairs at 6.08 Å and half at 6.68 Å", "energy_meV_per_magnetic_atom": -1.8}, {"order": "spins opposed in half of the Co–Co pairs at 6.08 Å and all at 6.68 Å", "energy_meV_per_magnetic_atom": -1.8}, {"order": "spins opposed in all of the Co–Co pairs at 6.08 Å and none at 6.68 Å", "energy_meV_per_magnetic_atom": -1.0}, {"order": "parallel spins", "energy_meV_per_magnetic_atom": 0}]}, "structure": {"cell": {"a": 9.687, "b": 7.48, "c": 13.16}, "sites": [["Rb", "4c", 0.0201, 0.25, 0.1704], ["Rb", "4c", 0.3766, 0.25, 0.9149], ["Co", "4c", 0.2744, 0.25, 0.5753], ["Br", "4c", 0.0217, 0.25, 0.9076], ["Br", "4c", 0.184, 0.25, 0.4046], ["Br", "8d", 0.1751, 0.508, 0.6544]], "relaxed_in": "r²SCAN+U+rVV10 (U = 2.3 eV on Co)", "starting_structure": "a calculated one from the Materials Project"}, "ground_state": {"method": "r²SCAN+U+rVV10", "program": "dft", "energy_above_hull_meV_per_atom": 0}, "notes_on_the_results": {"notes": ["By their coarse meshes of k-points, the list's energies can be several meV off.", "Spins are opposed in half of the Co–Co pairs at 6.08 Å and in none at 6.68 Å. The spins form (010) layers 3.7 Å apart, two up and two down. With its spins parallel, the net moment is 3.00 μB per formula unit, which counts the spin outside the spheres too.", "This is the lowest state found from 11 collinear starts. The list's distances and energies, per Co, are from rougher runs with fewer k-points, on the structure relaxed from parallel spins. With the full k-points, and relaxed only where that promised a gain, this state lies 1.8 meV per Co below parallel spins. Relaxing this order promised next to no gain, so its structure is the one to which the parallel start relaxed. The list leaves out further states, from −0.9 up.", "The electrons with a U may settle in several states, and this is the lowest that a search found in this cell."]}}